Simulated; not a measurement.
{"formula": "CaAg2F6", "space_group": "P-1", "property": "orbital make-up of the electronic states", "method": {"name": "r²SCAN+rVV10, with Löwdin's projections of the states", "program": "our DFT code", "known_error": "In our tests on 61 crystals, our DFT code and VASP agreed within 0.05 eV on a centre and 1 point on a share nine times in ten, but another choice of orbitals often changes a share by 10 to 60% of itself, and typically moves a centre by 0.1 eV, or by 0.3 for an early metal's d and 0.7 for a metal's p."}, "notes": ["Our DFT code projects the states on free atoms' orbitals, made orthogonal by Löwdin's method, and our own script averages over energy, so counts and shares are approximate.", "A shell's centre is the mean energy of the middle 80% of its filled states, over all its element's atoms, and its marks are the means around their 10% and 90% points. Its count includes its share of the bonds, so a formally empty shell has one too.", "What a shell has below the lowest energy that is counted, as in the 2s bands of N, O and F, is left out, so its count can be short.", "Energies are from the valence-band top, and states are counted down to −12 eV. A shell may have gaps between its marks, so its centre is a mean and needn't be a level. Weight in a distant band can pull a mark far out, and the centre too.", "The shares of the highest filled and the lowest empty state are means over any states that are degenerate with them. Those within 0.3 eV can differ, since a flatter band nearby can outweigh that state.", "The rest of the states lies in shells that aren't named, such as most elements' outer s, or in no orbital, as between the atoms. Most metals' empty p shells aren't projected on, so their neighbours' counts and shares take in part of that weight.", "The empty d shell of Ca is projected on for the shares, and not for the counts.", "The d shell of Ca is wide enough to take in part of the neighbours' states, so its weight in the filled states can be too high.", "The remaining notes are on the crystal's structure and ground state.", "A non-collinear magnetic order, of which none was calculated, may be lower.", "Without a U, the gap in r²SCAN+rVV10 of a compound with moments on an open d shell can be several times too narrow.", "r²SCAN+rVV10 can choose the wrong magnetic order, or give one to a crystal that really has none."], "structure": {"cell": {"a": 3.901, "b": 5.446, "c": 6.263, "alpha": 105.08, "beta": 105.42, "gamma": 97.68}, "sites": [["Ag", "2i", 0.3488, 0.3353, 0.6681], ["Ca", "1a", 0, 0, 0], ["F", "2i", 0.1332, 0.8844, 0.3377], ["F", "2i", 0.1941, 0.3868, 0.3277], ["F", "2i", 0.4683, 0.7577, 0.0144]], "relaxed_in": "r²SCAN+rVV10", "starting_structure": "a calculated one from the Alexandria database"}, "values": {"filled_shells": {"Ag 4d": {"electrons_per_atom": 9.3, "centre_eV": -2.13, "lower_mark_eV": -4.7, "upper_mark_eV": -0.4}, "F 2p": {"electrons_per_atom": 5.7, "centre_eV": -3.04, "lower_mark_eV": -4.7, "upper_mark_eV": -1.0}}, "shares_within_0.3_eV_of_the_valence_band_top_percent": {"Ag 4d": 52, "F 2p": 46, "the rest": 2}, "shares_within_0.3_eV_of_the_conduction_band_bottom_percent": {"Ag 4d": 59, "F 2p": 38, "the rest": 2}, "shares_of_the_highest_filled_state_percent": {"Ag 4d": 54, "F 2p": 44, "the rest": 2}, "shares_of_the_lowest_empty_state_percent": {"Ag 4d": 59, "F 2p": 38, "the rest": 2}}, "ground_state": {"method": "r²SCAN+rVV10", "program": "our DFT code", "energy_above_hull_meV_per_atom": 52, "magnetic_order": "antiferromagnetic"}, "notes_on_the_results": {"notes": ["The remaining notes are on the crystal's structure and ground state.", "The crystal's relaxation began in space group C2/m with 9 atoms in the primitive cell, and didn't keep that symmetry."]}, "run_times": {"this_property": ["Our DFT code, r²SCAN+rVV10 single point with density of states, 2 runs (18 atoms, 105 k-points, 900-point k-mesh for the density of states, spin-polarised): 2.7 to 4.3 min each on 16 vCPUs (Intel Xeon).", "Of these, the runs added for the analysis of the shells (methods run: r²SCAN+rVV10) used 69 vCPU-minutes.", "Of these, the runs added for the analysis of the band edges (methods run: r²SCAN+rVV10) used 43 vCPU-minutes.", "A calculation may also rest on runs that weren't added for it."]}}